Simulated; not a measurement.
{"formula": "La3GdN4", "space_group": "P1", "property": "relaxed structure and formation energy", "method": {"name": "r²SCAN", "program": "dft", "known_error": "On compounds other than oxides and halides in our tests, it missed measured formation enthalpies by 0.06 eV per atom and volumes by 1.6% on average. Its competing phases and elements may have used any of our builds. Put on one zero, their energies agreed within 0.13 meV per atom in nine of ten, but about one magnetic run in fifty ended in another state."}, "notes": ["A learned potential took the relaxation's first steps, and DFT finished it. No distortion of lower symmetry was looked for, except any that an order of spins or orbitals brings, so the crystal may be unstable against one.", "The hull is built from a list of measured and predicted phases of these elements, in the same method. Most of those were relaxed by a learned potential and then loosely by DFT, which in a few left the potential's cell as it was.", "A label such as La1 counts that element's sites, in the structure's order.", "The formation energy is relative to double hcp La, ferromagnetic hcp Gd and N₂ molecules.", "r²SCAN can choose the wrong magnetic order, or give one to a crystal that really has none."], "caution": "Some of these results are doubtful; see the notes after them.", "structure": {"cell": {"a": 6.344, "b": 6.352, "c": 7.482, "alpha": 90.3, "beta": 90.3, "gamma": 108.05}, "sites": [["La", "1a", 0, 0, 0], ["La", "1a", -0.0027, 0.4975, 0.7503], ["La", "1a", 0.4966, 0.4973, 0.5058], ["La", "1a", 0.4997, 0.9993, 0.2562], ["La", "1a", 0.5025, 0.5027, 0.9983], ["La", "1a", 1.0018, 0.5024, 0.2575], ["Gd", "1a", 0.0009, 0.9993, 0.5082], ["Gd", "1a", 0.5011, 0, 0.7479], ["N", "1a", 0.2058, 0.2095, 0.2703], ["N", "1a", 0.217, 0.7142, 0.0064], ["N", "1a", 0.2218, 0.7324, 0.5073], ["N", "1a", 0.2236, 0.2122, 0.7443], ["N", "1a", 0.7073, 0.2108, -0.0077], ["N", "1a", 0.7209, 0.7316, 0.7545], ["N", "1a", 0.7223, 0.2107, 0.5175], ["N", "1a", 0.7182, 0.7155, 0.2562]], "relaxed_in": "r²SCAN", "before_relaxation": {"source": "a guess, made by putting other elements into another crystal's structure, and relaxing or resizing it with learned potentials", "space_group": "P1", "cell": {"a": 6.35, "b": 6.357, "c": 7.516, "alpha": 92.47, "beta": 92.42, "gamma": 107.55}, "sites": [["La", "1a", 0, 0, 0], ["La", "1a", 0.0008, 0.4976, 0.7492], ["La", "1a", 0.4972, 0.4973, 0.5058], ["La", "1a", 0.4996, 0.9962, 0.2568], ["La", "1a", 0.5029, 0.5, 0.9972], ["La", "1a", 0.9991, 0.4994, 0.2545], ["Gd", "1a", 0.0013, 0.9965, 0.5064], ["Gd", "1a", 0.5013, 0.0007, 0.7487], ["N", "1a", 0.2066, 0.2095, 0.2927], ["N", "1a", 0.2173, 0.7134, 0.0291], ["N", "1a", 0.2268, 0.7363, 0.5296], ["N", "1a", 0.2297, 0.2194, 0.7689], ["N", "1a", 0.7151, 0.2178, 0.0204], ["N", "1a", 0.7192, 0.7291, 0.7768], ["N", "1a", 0.72, 0.209, 0.5388], ["N", "1a", 0.7263, 0.723, 0.2836]]}}, "values": {"formation_energy_eV_per_atom": -1.57, "energy_above_hull_meV_per_atom": 23, "cohesive_energy_eV_per_atom": 5.94, "band_gap_eV": 0.99, "gap_is_direct": false, "least_direct_gap_eV": 1.15, "density_g_per_cm3": 7.3, "volume_Å3_per_atom": 17.91, "magnetic_order": "ferromagnetic", "kind_of_order_is_decided_in_this_method": false, "net_moment_μB_per_formula_unit": 7.0, "dimensions_of_bonding": 3, "is_polar": true, "nearest_neighbours_Å": {"Gd–N": 2.37, "La–N": 2.47}, "neighbours": {"La1, La2, La3 and La4": "6 N at 2.50 to 2.86 Å, 4 Gd at 3.64 to 3.80 Å and 8 La at 3.65 to 3.80 Å [LaN₆ octahedron, uneven bonds, angles 80 to 102°]", "La5": "6 N at 2.48 to 3.01 Å, 10 La at 3.66 to 3.80 Å and 2 Gd at 3.68 and 3.69 Å [LaN₆ octahedron, uneven bonds, angles 83 to 98°]", "La6": "6 N (4 at 2.47 to 2.58 and 2 at 2.90 to 2.94 Å), 10 La at 3.65 to 3.79 Å and 2 Gd at 3.66 and 3.71 Å [LaN₆ octahedron, uneven bonds, angles 82 to 98°]", "Gd1 and Gd2": "6 N at 2.37 to 2.89 Å, 2 Gd at 3.64 to 3.65 Å and 10 La at 3.64 to 3.80 Å [GdN₆ octahedron, uneven bonds, angles 83 to 97°]", "N1 and N5": "1 Gd at 2.37 to 2.39 Å and 5 La at 2.53 to 3.01 Å", "N2 and N8": "5 La at 2.47 to 2.86 Å and 1 Gd at 2.82 to 2.89 Å", "N3 and N6": "4 La at 2.48 to 2.78 Å and 2 Gd at 2.51 to 2.76 Å", "N4 and N7": "2 Gd at 2.37 to 2.53 Å and 4 La at 2.52 to 2.90 Å"}, "lowest_mixture_of_other_formulas": [{"formula": "LaN", "space_group": "I4mm", "share_of_atoms": 0.75, "formation_energy_eV_per_atom": -1.531, "structure_is_from": "our own calculations"}, {"formula": "GdN", "space_group": "Fm-3m", "share_of_atoms": 0.25, "formation_energy_eV_per_atom": -1.779, "structure_is_from": "the Materials Project"}], "energy_above_that_mixture_meV_per_atom": 23}, "notes_on_the_results": {"notes": ["Another state ties with parallel spins, which are shown by convention.", "The lowest orders that were compared lie within 1 meV per magnetic atom of each other, so in this method the crystal would order only below about 10 K, if at all, unless other pairs of spins couple more strongly.", "The crystal's structure is within 0.1 Å of space group Pc.", "Through their 6 N, La1 and La4 each share edges with 8 La and 4 Gd, and corners with 6 La (La–N–La 165 to 175°). Through their 6 N, La2 and La3 each share edges with 8 La and 4 Gd, and corners with 4 La (La–N–La 167 to 175°) and 2 Gd. Through their 6 N, La5 and La6 each share edges with 10 La and 2 Gd, and corners with 2 La (La–N–La 165 to 169°) and 4 Gd. Through its 6 N, each Gd shares edges with 10 La and 2 Gd, and corners with 6 La.", "The LaN in the mixture lies 12 meV per atom below a measured form, which is in space group Fm-3m (COD 1537959).", "The magnetic order is undecided, since the lowest states are too close to rank with confidence.", "The gap depends on the order: in r²SCAN and on the same k-points, another state, with opposed spins and no net moment, has a gap that is 0.09 eV wider.", "The band gap runs from the top of the valence bands at Γ in the minority spin to the bottom of the conduction bands at a point near k = (0.45, −0.45, 0) in the other. The least direct gap within one spin lies at a point near k = (0.43, −0.43, 0). Here k is in the reciprocal axes of the conventional cell.", "At its size, the gap in r²SCAN is typically 20 to 40% too narrow, by our tests, and can be under half the real one."]}, "run_times": {"relaxation_and_ground_state": ["The learned potential PET-OMat, first guess at the structure, which DFT may not use (16 atoms): 9 s on 4 vCPUs (AMD EPYC).", "r²SCAN single point, 19 runs (spin-polarised): from 19 s (32 atoms, 32 k-points, light settings) to 99 s (16 atoms, 192 k-points) on 16 vCPUs, summing to 13 min.", "r²SCAN relaxation, 8 runs (spin-polarised): from 52 s (16 atoms, 36 k-points, 7 steps) to 2.7 min (16 atoms, 64 k-points, 11 steps) on 16 vCPUs (Intel Xeon), summing to 14 min.", "r²SCAN single point with band energies, 2 runs (16 atoms, 144 k-points, spin-polarised): 57 s (bands at 30 k-points) and 2.3 min (bands at 245 k-points) on 16 vCPUs (Intel Xeon).", "Together these used 7.9 vCPU-hours."]}}